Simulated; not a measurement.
{"formula": "Li3Sc(BO3)2", "space_group": "P2_1/c", "property": "dielectric response", "method": {"name": "r²SCAN perturbation theory, at 0 K", "program": "dft", "known_error": "In our tests against measurements, in r²SCAN, electronic permittivities under 5, in transition metals' compounds, were typically 10% off (4 crystals), and static ones under 20 were 4% off (85, mostly measured at room temperature)."}, "notes": ["The indices and the reflectance, at normal incidence, hold well below the gap and above the vibrations, and the polarisability is by Clausius and Mossotti's relation. A single permittivity is a mean over directions, and the single index and the reflectance follow from the mean electronic permittivity. The principal indices are listed lowest first, and the birefringence is their spread.", "Tensors have x along a and y in the plane of a and b, and a Born tensor is that of the atom at its site's listed position, with a row for each direction of the field. An element's sites are numbered in the structure's order.", "The listed frequencies are harmonic, at Γ and transverse, with each degenerate set given once. Stability away from Γ wasn't calculated.", "The remaining notes are on the crystal's structure and ground state.", "The gap in r²SCAN is typically 20 to 30% too narrow, by our tests."], "structure": {"cell": {"a": 4.764, "b": 5.928, "c": 9.383, "beta": 119.84}, "sites": [["Li", "2a", 0, 0, 0], ["Li", "4e", 0.3128, 0.2509, 0.2965], ["Sc", "2c", 0, 0, 0.5], ["B", "4e", 0.3908, 0.6931, 0.3757], ["O", "4e", 0.1224, 0.7357, 0.3898], ["O", "4e", 0.3072, 0.2477, 0.4966], ["O", "4e", 0.3709, 0.5832, 0.2412]], "relaxed_in": "r²SCAN", "starting_structure": "a measured one from the Crystallography Open Database"}, "values": {"static_permittivity": 9.5, "electronic_permittivity": 2.97, "ionic_permittivity": 6.53, "refractive_index": 1.72, "principal_refractive_indices": [1.695, 1.728, 1.748], "birefringence": 0.053, "reflectance_below_the_gap": 0.071, "electronic_polarisability_Å3_per_formula_unit": 10.9, "static_permittivity_tensor": [[9.2, 0, 1.75], [0, 9.22, 0], [1.75, 0, 10.1]], "electronic_permittivity_tensor": [[3.02, 0, 0.03], [0, 2.87, 0], [0.03, 0, 3.02]], "born_charges_e": [{"site": "Li1", "mean": 1.1, "tensor": [[1.13, -0.03, 0], [0.04, 1.21, 0.16], [0.09, 0.12, 0.96]]}, {"site": "Li2", "mean": 1.01, "tensor": [[1.0, -0.06, -0.02], [-0.02, 0.97, -0.11], [-0.02, -0.04, 1.05]]}, {"site": "Sc", "mean": 3.82, "tensor": [[3.75, 0.06, -0.3], [0.14, 3.84, -0.17], [0.49, 0.41, 3.88]]}, {"site": "B", "mean": 2.26, "tensor": [[2.9, -0.08, 0.35], [-0.38, 1.37, 0.95], [-0.27, 0.88, 2.51]]}, {"site": "O1", "mean": -1.9, "tensor": [[-2.61, 0.53, 0.26], [0.56, -1.61, -0.31], [0.3, -0.34, -1.47]]}, {"site": "O2", "mean": -1.92, "tensor": [[-2.23, -0.68, -0.49], [-0.55, -1.71, -0.2], [-0.42, -0.36, -1.82]]}, {"site": "O3", "mean": -1.91, "tensor": [[-1.49, 0.03, 0.03], [0.11, -1.54, -0.81], [0.11, -0.66, -2.7]]}], "infrared_active_frequencies_cm-1": [109, 119, 152, 157, 184, 215, 235, 254, 255, 284, 284, 304, 316, 322, 329, 333, 337, 348, 383, 394, 413, 448, 452, 470, 504, 540, 572, 613, 614, 656, 671, 726, 730, 947, 955, 1213, 1256, 1258, 1274], "permittivity_that_each_adds": [0.05, 0.69, 0.03, 0.09, 0.12, 0.0, 0.3, 0.6, 0.26, 0.02, 0.03, 0.25, 0.03, 0.65, 0.21, 0.73, 0.18, 0.15, 0.24, 0.16, 0.21, 0.46, 0.04, 0.04, 0.13, 0.15, 0.0, 0.03, 0.0, 0.01, 0.0, 0.04, 0.11, 0.0, 0.0, 0.24, 0.05, 0.22, 0.02], "other_optical_frequencies_cm-1": [141, 174, 183, 225, 260, 261, 286, 292, 302, 310, 343, 354, 379, 381, 446, 447, 535, 538, 609, 611, 644, 677, 756, 772, 962, 964, 1208, 1240, 1250, 1345], "highest_polar_longitudinal_frequency_cm-1": 1413}, "ground_state": {"method": "r²SCAN", "program": "dft", "energy_above_hull_meV_per_atom": 0, "magnetic_order": "none"}, "notes_on_the_results": {"notes": ["Of the 6.53 that the ions add to the mean permittivity, 0.73 comes from the vibration at 333 cm⁻¹ (kinetic energy 60% Li, 20% O and 17% Sc), 0.69 from that at 119 cm⁻¹ (71% Li, 16% O and 12% Sc) and 0.65 from that at 322 cm⁻¹ (49% O, 26% Li and 18% Sc). The polar vibrations' mean frequency, weighted by what each adds and taken over inverse squares, is 248 cm⁻¹.", "The lowest optical vibration's kinetic energy is 56% O and 33% Li, and the highest one's 69% B and 30% O.", "The structure's symmetry forbids piezoelectricity."]}, "run_times": {"this_property": ["r²SCAN DFPT Γ-point phonons, permittivity and Born charges with their ground state (24 atoms, 40 k-points, further k-points of its own for the field's response): 52 s on 16 vCPUs (Intel Xeon)."]}}